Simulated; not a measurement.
{"formula": "Ba3AsN", "space_group": "C2/m", "property": "lattice thermal conductivity", "of": {"temperature_K": 300}, "method": {"name": "harmonic phonons by finite displacements in r²SCAN+rVV10", "program": "Our DFT code for the forces and phonopy 4.13 for the interpolation, with our own scripts for the force constants and sums", "known_error": "In our tests of r²SCAN, 11 of 136 crystals with a measured structure had an imaginary mode, and in 7 crystals whose lowest mode was at 20i to 73i cm⁻¹, VASP's lay within 9 cm⁻¹ of it."}, "notes": ["The remaining notes are on the crystal's structure and ground state.", "The gap in r²SCAN+rVV10 is typically 20 to 30% too narrow, by our tests."], "caution": "Some of these results are doubtful; see the notes after them.", "structure": {"cell": {"a": 12.582, "b": 7.268, "c": 6.623, "beta": 95.31}, "sites": [["Ba", "4i", 0.165, 0, 0.302], ["Ba", "8j", 0.0825, 0.2468, 0.7767], ["As", "4i", 0.335, 0, 0.7542], ["N", "2a", 0, 0, 0], ["N", "2c", 0, 0, 0.5]], "relaxed_in": "r²SCAN+rVV10", "starting_structure": "a calculated one from the Alexandria database"}, "values": {"conductivity_W_per_m_K": null}, "ground_state": {"method": "r²SCAN+rVV10", "program": "our DFT code", "energy_above_hull_meV_per_atom": 0, "magnetic_order": "none"}, "notes_on_the_results": {"notes": ["No conductivity was calculated, since the Boltzmann equation needs every phonon to be real.", "There are imaginary modes at 1 of the 6 wavevectors that were calculated. The lowest calculated mode is 11i cm⁻¹ at Γ. It has 100% of its kinetic energy on Ba. Ba moves furthest. So the crystal would probably distort at 0 K, unless zero-point motion prevents it. Heat can make such a structure stable, which harmonic phonons can't show."]}, "run_times": {"this_property": ["Our DFT code, r²SCAN+rVV10 single point, 85 runs: from 8 s (10 atoms, 128 k-points) to 52 s (20 atoms, 64 k-points) on 16 vCPUs, summing to 33 min.", "Our DFT code, r²SCAN DFPT permittivity and Born charges with their ground state (10 atoms, 84 k-points, further k-points of its own for the field's response): 67 s on 16 vCPUs (AMD EPYC).", "phonopy, phonon spectrum and thermal properties from given force constants (10 atoms): 3 s on 4 vCPUs (AMD EPYC).", "phonopy, phonon density of states from given force constants (10 atoms): 2 s on 4 vCPUs (AMD EPYC).", "Together these used 9.1 vCPU-hours."]}}